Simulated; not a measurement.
{"formula": "LiTa3O8", "space_group": "Pmma", "property": "Bader charges", "method": {"name": "r²SCAN, with Bader's analysis of the density", "program": "our DFT code", "known_error": "In our tests on over 100 crystals, our DFT code's and VASP's mean charges of an element differed by 0.01 e in the median, and by about 0.3 e at most, in perchlorates, where our DFT code's match a calculation with all the electrons."}, "notes": ["Sites are numbered by element in the order of the structure's list, and are given only where an element's atoms differ by 0.05 e or more.", "A Bader charge is not an oxidation state: in a salt it's usually smaller, and in an alloy it also counts how the atoms share the space.", "Our own script averages the atoms' charges, and gives any maximum of the density on a bond between two like atoms of a non-metal or metalloid to those atoms.", "The values leave out spin–orbit coupling.", "The remaining notes are on the crystal's structure and ground state.", "The gap in r²SCAN is typically 20 to 30% too narrow, by our tests."], "structure": {"cell": {"a": 16.938, "b": 3.885, "c": 8.964}, "sites": [["Li", "4i", 0.1359, 0, 0.1539], ["Ta", "2f", 0.25, 0.5, 0.0427], ["Ta", "2f", 0.25, 0.5, 0.6792], ["Ta", "4j", 0.0588, 0.5, 0.813], ["Ta", "4j", 0.1308, 0.5, 0.3971], ["O", "2b", 0, 0.5, 0], ["O", "2e", 0.25, 0, 0.0612], ["O", "2e", 0.25, 0, 0.6817], ["O", "2f", 0.25, 0.5, 0.4486], ["O", "4i", 0.0649, 0, 0.8271], ["O", "4i", 0.1343, 0, 0.373], ["O", "4j", 0.0227, 0.5, 0.3328], ["O", "4j", 0.1304, 0.5, 0.6128], ["O", "4j", 0.1605, 0.5, 0.1758], ["O", "4j", 0.1768, 0.5, 0.8676]], "relaxed_in": "r²SCAN", "starting_structure": "a calculated one from the Alexandria database"}, "values": {"mean_charges_e": {"Li": 0.91, "Ta": 3.07, "O": -1.26}, "charges_of_unlike_sites_e": {"O1": -1.24, "O2": -1.33, "O3": -1.2, "O4": -1.28, "O5": -1.23, "O6": -1.28, "O7": -1.2, "O8": -1.26, "O9": -1.35, "O10": -1.28}, "mean_basin_volumes_Å3": {"Li": 3.6, "Ta": 9.1, "O": 14.5}}, "ground_state": {"method": "r²SCAN", "program": "our DFT code", "energy_above_hull_meV_per_atom": 33, "magnetic_order": "none"}, "notes_on_the_results": {"notes": ["The remaining notes are on the crystal's structure and ground state.", "The crystal lies 33 meV per atom above another structure of this formula, one from the Materials Project in space group C2/c."]}, "run_times": {"this_property": ["Our DFT code, r²SCAN single point with Bader charges (48 atoms, 80 k-points): 28 s on 16 vCPUs (AMD EPYC)."]}}